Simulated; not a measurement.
{"formula": "C10H8B2N4F4", "space_group": "C2/m", "property": "Bader charges", "method": {"name": "r²SCAN+rVV10, with Bader's analysis of the density", "program": "our DFT code", "known_error": "In our tests on over 100 crystals, our DFT code's and VASP's mean charges of an element differed by 0.01 e in the median, and by about 0.3 e at most, in perchlorates, where our DFT code's match a calculation with all the electrons."}, "notes": ["Sites are numbered by element in the order of the structure's list, and are given only where an element's atoms differ by 0.05 e or more.", "A Bader charge is not an oxidation state: in a salt it's usually smaller, and in an alloy it also counts how the atoms share the space.", "Our own script averages the atoms' charges, and gives any maximum of the density on a bond between two like atoms of a non-metal or metalloid to those atoms."], "caution": "The crystal's structure or ground state is in some doubt; see the notes after the results.", "values": {"mean_charges_e": {"C": 0.29, "H": 0.12, "B": 2.43, "N": -1.31, "F": -0.86}, "charges_of_unlike_sites_e": {"C1": 0.57, "C2": 0.45, "C3": -0.03, "C4": 0.48, "C5": -0.03, "H1": 0.17, "H2": 0.1, "H3": 0.14, "H4": 0.08, "N1": -1.05, "N2": -1.57}, "mean_basin_volumes_Å3": {"C": 9.9, "H": 6.0, "B": 1.2, "N": 11.6, "F": 16.6}}, "structure": {"cell": {"a": 12.081, "b": 6.543, "c": 6.919, "beta": 106.14}, "sites": [["C", "4i", 0.094, 0, 0.3464], ["C", "4i", 0.2034, 0, 0.4797], ["C", "4i", 0.3116, 0, 0.442], ["C", "4i", 0.3333, 0, 0.7752], ["C", "4i", 0.3933, 0, 0.6292], ["H", "4i", 0.0842, 0, 0.186], ["H", "4i", 0.3246, 0, 0.2938], ["H", "4i", 0.3661, 0, 0.9367], ["H", "4i", 0.4858, 0, 0.6611], ["B", "4i", 0.1201, 0, 0.7804], ["N", "4i", 0.0031, 0, 0.6012], ["N", "4i", 0.2192, 0, 0.6853], ["F", "8j", 0.1195, 0.1729, 0.8965]], "relaxed_in": "r²SCAN+rVV10", "starting_structure": "a measured one from the Crystallography Open Database"}, "ground_state": {"method": "r²SCAN+rVV10", "program": "our DFT code", "energy_above_hull_meV_per_atom": 237, "magnetic_order": "none"}, "notes_on_the_results": {"notes": ["The remaining notes are on the crystal's structure and ground state.", "In our tests on crystals of molecules, so narrow a gap in r²SCAN+rVV10 was typically 25 to 40% narrower than HSE06's, which may itself be too narrow."]}, "run_times": {"this_property": ["Our DFT code, r²SCAN+rVV10 single point with Bader charges (28 atoms, 144 k-points): 20 s on 16 vCPUs (AMD EPYC)."]}}